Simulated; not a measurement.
{"formula": "BaSr2F6", "space_group": "I4/mmm", "property": "phonon spectrum", "method": {"name": "harmonic phonons by finite displacements in r²SCAN", "program": "The DFT code for the forces and phonopy 4.13 for the interpolation, with our own scripts for the force constants and sums", "known_error": "In our tests of r²SCAN on insulators without moments, the highest optical frequency at Γ, without any longitudinal shift, was typically 1.3% from the measured one (91 crystals) and the entropy at 298 K 1.2% (62), with nine in ten within about 6 and 4%, but one soft polar mode was 30% too low."}, "notes": ["The force constants are from frozen waves at 10 distinct wavevectors, on a superlattice that is at least 11 Å across.", "The LO–TO splitting is from Born charges and ε∞ found by perturbation theory with r²SCAN.", "The optical frequencies at Γ are without the shift of the longitudinal modes.", "The sums over the modes are given whether or not the crystal survives to each temperature, and leave out anharmonicity and thermal expansion.", "An instability between the calculated wavevectors could be missed, as could a weak one to a uniform strain.", "The Debye temperature is that of a Debye spectrum with the same mean frequency, and can lie far from the usual one, which rests on the sound waves.", "The dispersion's lines are in the reciprocal axes of the conventional cell, and run from Γ up to the wave that doubles the primitive cell. At ζ = 0 the longitudinal modes have their shift for that direction.", "Wavevectors q are in the reciprocal axes of the conventional cell.", "The remaining notes are on the crystal's structure and ground state.", "The gap of a halide in r²SCAN is typically 25 to 35% too narrow, by our tests."], "structure": {"cell": {"a": 4.177, "c": 17.895}, "sites": [["Ba", "2a", 0, 0, 0], ["Sr", "4e", 0, 0, 0.3295], ["F", "4d", 0, 0.5, 0.25], ["F", "8g", 0, 0.5, 0.0904]], "relaxed_in": "r²SCAN", "starting_structure": "a calculated one from the Alexandria database"}, "values": {"has_imaginary_modes": false, "highest_frequency_cm-1": 373, "optical_frequencies_at_gamma_cm-1": [84, 84, 101, 101, 157, 170, 183, 188, 188, 194, 194, 205, 205, 208, 208, 266, 266, 271, 271, 274, 274, 278, 351, 357], "highest_longitudinal_frequency_at_gamma_cm-1": 373, "frequencies_at_zone_boundary_cm-1": {"q = (0, 0, 1)": [45, 45, 51, 51, 88, 96, 115, 115, 156, 183, 183, 193, 198, 198, 204, 204, 238, 265, 265, 269, 271, 271, 274, 274, 346, 367, 368], "q = (1/2, 0, 1/2)": [70, 82, 93, 93, 94, 114, 151, 167, 177, 196, 203, 222, 225, 227, 227, 231, 232, 233, 242, 243, 249, 250, 281, 282, 306, 319, 327], "q = (1/2, 1/2, 0)": [99, 110, 121, 127, 129, 144, 144, 147, 159, 170, 173, 180, 185, 188, 191, 198, 198, 227, 238, 266, 272, 275, 275, 281, 328, 329, 344]}, "dispersion_cm-1": {"(ζ, 0, 0)": {"ζ = 0": [0, 0, 0, 84, 84, 101, 101, 157, 170, 183, 188, 188, 194, 194, 205, 208, 208, 264, 266, 271, 271, 274, 274, 278, 351, 357, 369], "ζ = 1/2": [70, 85, 88, 93, 94, 115, 149, 171, 174, 193, 207, 221, 222, 227, 228, 231, 233, 233, 242, 243, 249, 250, 281, 283, 310, 314, 329], "ζ = 1": [45, 45, 51, 51, 88, 96, 115, 115, 156, 183, 183, 193, 198, 198, 204, 204, 238, 265, 265, 269, 271, 271, 274, 274, 346, 367, 368]}, "(ζ, ζ, 0)": {"ζ = 0": [0, 0, 0, 84, 84, 101, 101, 157, 170, 183, 188, 188, 194, 194, 205, 208, 208, 264, 266, 271, 271, 274, 274, 278, 351, 357, 369], "ζ = 1/4": [69, 70, 93, 103, 119, 131, 137, 159, 164, 176, 186, 190, 196, 201, 217, 226, 232, 235, 235, 242, 268, 270, 277, 289, 323, 327, 358], "ζ = 1/2": [99, 110, 121, 127, 129, 144, 144, 147, 159, 170, 173, 180, 185, 188, 191, 198, 198, 227, 238, 266, 272, 275, 275, 281, 328, 329, 344]}, "(0, 0, ζ)": {"ζ = 0": [0, 0, 0, 84, 84, 101, 101, 157, 170, 183, 188, 188, 194, 194, 205, 205, 208, 266, 266, 271, 271, 274, 274, 278, 351, 357, 373], "ζ = 1/2": [24, 24, 47, 70, 70, 110, 110, 131, 167, 185, 185, 185, 196, 196, 204, 204, 225, 265, 265, 271, 271, 274, 274, 274, 348, 362, 371], "ζ = 1": [45, 45, 51, 51, 88, 96, 115, 115, 156, 183, 183, 193, 198, 198, 204, 204, 238, 265, 265, 269, 271, 271, 274, 274, 346, 367, 368]}}, "density_of_states": {"bin_width_cm-1": 20, "percent_of_modes": [0, 0, 1, 4, 7, 7, 4, 5, 7, 11, 10, 9, 7, 12, 3, 1, 6, 3, 0]}, "mean_frequency_cm-1": 203, "mean_frequency_by_element_cm-1": {"Ba": 116, "Sr": 143, "F": 238}, "debye_temperature_of_the_mean_frequency_K": 390, "widest_gap_cm-1": 17, "branch_groups": [{"branches": 24, "range_cm-1": [0, 289], "kinetic_energy_percent": {"F": 64, "Sr": 24, "Ba": 12}}, {"branches": 3, "range_cm-1": [306, 373], "kinetic_energy_percent": {"F": 92}}], "zero_point_energy_meV_per_atom": 37.8, "vibrational_free_energy_meV_per_atom": {"50 K": 37, "100 K": 35, "200 K": 20, "298 K": -5, "600 K": -124, "1000 K": -341}, "vibrational_entropy_J_per_K_mol_atoms": {"50 K": 2.1, "100 K": 8.1, "200 K": 20.1, "298 K": 28.8, "600 K": 45.4, "1000 K": 58.0}, "isochoric_heat_capacity_J_per_K_mol_atoms": {"50 K": 4.8, "100 K": 13.2, "200 K": 20.6, "298 K": 22.8, "600 K": 24.4, "1000 K": 24.7}, "isochoric_specific_heat_at_298_K_J_per_g_K": 0.482, "mean_on_site_force_constant_N_per_m": {"Ba": 134, "Sr": 121, "F": 68}, "rms_displacement_along_one_axis_at_298_K_Å": {"Ba": 0.086, "Sr": 0.085, "F": 0.106}, "rms_displacement_along_one_axis_at_0_K_Å": {"Ba": 0.036, "Sr": 0.04, "F": 0.064}, "rms_displacement_by_axis_at_298_K_Å": {"Ba": {"c": 0.084, "perpendicular to c": 0.086}, "Sr": {"c": 0.085, "perpendicular to c": 0.085}, "F": {"c": 0.105, "perpendicular to c": 0.106}}}, "ground_state": {"method": "r²SCAN", "program": "dft", "energy_above_hull_meV_per_atom": 14, "magnetic_order": "none"}, "notes_on_the_results": {"notes": ["The zone's boundary is listed only where a wave doubles the cell. The softest mode there has 64% of its kinetic energy on Ba, 22% on F and 14% on Sr, and moves the atoms mostly perpendicular to c. Ba moves furthest."]}, "run_times": {"this_property": ["r²SCAN single point, 9 runs (9 atoms, 128 k-points): 11 to 20 s each on 4 vCPUs (AMD EPYC), summing to 2.4 min.", "r²SCAN single point, 45 runs: from 9 s (18 atoms, 64 k-points) to 25 s (36 atoms, 32 k-points) on 16 vCPUs (AMD EPYC), summing to 12 min.", "r²SCAN DFPT permittivity and Born charges with their ground state (9 atoms, 64 k-points, further k-points of its own for the field's response): 15 s on 4 vCPUs (AMD EPYC).", "phonopy, phonon spectrum and thermal properties from given force constants (9 atoms): 3 s on 4 vCPUs (AMD EPYC).", "phonopy, phonon density of states from given force constants (9 atoms): 2 s on 4 vCPUs (AMD EPYC).", "phonopy, phonon dispersion from given force constants (9 atoms): 2 s on 4 vCPUs (AMD EPYC).", "Together these used 3.5 vCPU-hours."]}}